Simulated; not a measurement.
{"series": "Ions by the loss of Ph from GePhX3, in the gas", "what_changes": "the ligand X", "about": "These values are gathered from the members' own records, and the series may have further members that aren't given here. A pair of members is compared in the methods that have both. The methods disagree on it if two put it in opposite orders, each by more than any stated margin, and it's otherwise too close to tell if one is within that margin. Signs are counted likewise. A percentage is null where the mean size is within the margin. Agreement between methods doesn't show that they're right.", "quantities": [{"quantity": "the threshold at 0 K of dissociative attachment, with the electron on what is lost, in eV", "methods_and_checks": ["A threshold is the least energy that an electron has to bring for the parts at rest, with no barrier or resonance calculated, and a negative one means that the step gives out energy. Single points in PySCF, in a triple-zeta basis with diffuse functions (quadruple zeta for CCSD(T)), on ωB97X-D3(BJ) structures, with a shared spin–orbit shift and, unless the value is vertical, zero-point energy. A member may never have been made. Each ion has the lowest form that any start reached. Other isomers weren't searched for, and may lie lower. Thresholds of attachment aren't checked against measurements."], "members": [{"member": "e⁻ + GeH3Ph → GeH3 + Ph⁻ (X = H)", "ωB97M-V": 2.59, "PBE0-D3(BJ)": 2.7, "r²SCAN-D4": 2.58, "B2GP-PLYP-D3(BJ)": 2.75, "CCSD(T)": 2.66}, {"member": "e⁻ + GePhCl3 → GeCl3 + Ph⁻ (X = Cl)", "ωB97M-V": 2.61, "PBE0-D3(BJ)": 2.69, "r²SCAN-D4": 2.56, "B2GP-PLYP-D3(BJ)": 2.8}], "agreement": {"margin": 0.05, "all methods": {"on_each_member's_sign": {"agree": 2, "disagree": 0}, "on_each_pair's_order": {"agree": 0, "disagree": 0, "too_close_to_tell": 1}}, "PBE0-D3(BJ) against ωB97M-V": {"on_each_member's_sign": {"agree": 2, "disagree": 0}, "on_each_pair's_order": {"agree": 0, "disagree": 0, "too_close_to_tell": 1}, "mean_difference": 0.095, "mean_absolute_difference_as_percent_of_the_mean_size": 3.7, "mean_absolute_difference_in_changes_between_members_as_percent_of_their_mean_size": null}, "r²SCAN-D4 against ωB97M-V": {"on_each_member's_sign": {"agree": 2, "disagree": 0}, "on_each_pair's_order": {"agree": 0, "disagree": 0, "too_close_to_tell": 1}, "mean_difference": -0.03, "mean_absolute_difference_as_percent_of_the_mean_size": 1.2, "mean_absolute_difference_in_changes_between_members_as_percent_of_their_mean_size": null}, "B2GP-PLYP-D3(BJ) against ωB97M-V": {"on_each_member's_sign": {"agree": 2, "disagree": 0}, "on_each_pair's_order": {"agree": 0, "disagree": 0, "too_close_to_tell": 1}, "mean_difference": 0.175, "mean_absolute_difference_as_percent_of_the_mean_size": 6.7, "mean_absolute_difference_in_changes_between_members_as_percent_of_their_mean_size": null}}}, {"quantity": "the threshold at 0 K of dissociative ionisation, in eV", "methods_and_checks": ["A threshold is the least energy that an electron has to bring for the parts at rest, with no barrier or resonance calculated, and a negative one means that the step gives out energy. Single points in PySCF, in a triple-zeta basis with diffuse functions (quadruple zeta for CCSD(T)), on ωB97X-D3(BJ) structures, with a shared spin–orbit shift and, unless the value is vertical, zero-point energy. A member may never have been made. Each ion has the lowest form that any start reached. Other isomers weren't searched for, and may lie lower. The check that follows covers only the members that are marked as within it. On 16 measured thresholds of dissociative ionisation (of halomethanes, three hydrides and three carbonyls), ωB97M-V is off by a mean of 0.25 eV (2.1%), which passes the limit of 3% that was set beforehand, as do its trends."], "members": [{"member": "e⁻ + GeH3Ph → GeH3⁺ + Ph + 2 e⁻ (X = H)", "ωB97M-V": 11.61, "PBE0-D3(BJ)": 11.63, "r²SCAN-D4": 11.59, "B2GP-PLYP-D3(BJ)": 11.71, "CCSD(T)": 11.75}, {"member": "e⁻ + GePhCl3 → GeCl3⁺ + Ph + 2 e⁻ (X = Cl)", "ωB97M-V": 12.22, "PBE0-D3(BJ)": 12.14, "r²SCAN-D4": 12.0, "B2GP-PLYP-D3(BJ)": 12.32}], "agreement": {"margin": 0.05, "all methods": {"on_each_member's_sign": {"agree": 2, "disagree": 0}, "on_each_pair's_order": {"agree": 1, "disagree": 0}}, "PBE0-D3(BJ) against ωB97M-V": {"on_each_member's_sign": {"agree": 2, "disagree": 0}, "on_each_pair's_order": {"agree": 1, "disagree": 0}, "mean_difference": -0.03, "mean_absolute_difference_as_percent_of_the_mean_size": 0.4, "mean_absolute_difference_in_changes_between_members_as_percent_of_their_mean_size": 16.4}, "r²SCAN-D4 against ωB97M-V": {"on_each_member's_sign": {"agree": 2, "disagree": 0}, "on_each_pair's_order": {"agree": 1, "disagree": 0}, "mean_difference": -0.12, "mean_absolute_difference_as_percent_of_the_mean_size": 1.0, "mean_absolute_difference_in_changes_between_members_as_percent_of_their_mean_size": 32.8}, "B2GP-PLYP-D3(BJ) against ωB97M-V": {"on_each_member's_sign": {"agree": 2, "disagree": 0}, "on_each_pair's_order": {"agree": 1, "disagree": 0}, "mean_difference": 0.1, "mean_absolute_difference_as_percent_of_the_mean_size": 0.8, "mean_absolute_difference_in_changes_between_members_as_percent_of_their_mean_size": 0.0}}}, {"quantity": "the threshold at 0 K of dissociative attachment, with the electron on what remains, in eV", "methods_and_checks": ["A threshold is the least energy that an electron has to bring for the parts at rest, with no barrier or resonance calculated, and a negative one means that the step gives out energy. Single points in PySCF, in a triple-zeta basis with diffuse functions (quadruple zeta for CCSD(T)), on ωB97X-D3(BJ) structures, with a shared spin–orbit shift and, unless the value is vertical, zero-point energy. A member may never have been made. Each ion has the lowest form that any start reached. Other isomers weren't searched for, and may lie lower. Thresholds of attachment aren't checked against measurements."], "members": [{"member": "e⁻ + GeH3Ph → GeH3⁻ + Ph (X = H)", "ωB97M-V": 2.08, "PBE0-D3(BJ)": 2.04, "r²SCAN-D4": 1.86, "B2GP-PLYP-D3(BJ)": 2.28, "CCSD(T)": 2.17}, {"member": "e⁻ + GePhCl3 → GeCl3⁻ + Ph (X = Cl)", "ωB97M-V": -0.14, "PBE0-D3(BJ)": -0.13, "r²SCAN-D4": -0.3, "B2GP-PLYP-D3(BJ)": 0.05}], "agreement": {"margin": 0.05, "all methods": {"on_each_member's_sign": {"agree": 1, "disagree": 0, "too_close_to_tell": 1}, "on_each_pair's_order": {"agree": 1, "disagree": 0}}, "PBE0-D3(BJ) against ωB97M-V": {"on_each_member's_sign": {"agree": 2, "disagree": 0}, "on_each_pair's_order": {"agree": 1, "disagree": 0}, "mean_difference": -0.015, "mean_absolute_difference_as_percent_of_the_mean_size": 2.3, "mean_absolute_difference_in_changes_between_members_as_percent_of_their_mean_size": 2.3}, "r²SCAN-D4 against ωB97M-V": {"on_each_member's_sign": {"agree": 2, "disagree": 0}, "on_each_pair's_order": {"agree": 1, "disagree": 0}, "mean_difference": -0.19, "mean_absolute_difference_as_percent_of_the_mean_size": 17.1, "mean_absolute_difference_in_changes_between_members_as_percent_of_their_mean_size": 2.7}, "B2GP-PLYP-D3(BJ) against ωB97M-V": {"on_each_member's_sign": {"agree": 1, "disagree": 0, "too_close_to_tell": 1}, "on_each_pair's_order": {"agree": 1, "disagree": 0}, "mean_difference": 0.195, "mean_absolute_difference_as_percent_of_the_mean_size": 17.6, "mean_absolute_difference_in_changes_between_members_as_percent_of_their_mean_size": 0.5}}}]}